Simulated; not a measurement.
{"formula": "Pd8Al2Ge", "space_group": "Immm", "property": "relaxed structure and formation energy", "method": {"name": "r²SCAN", "program": "dft", "known_error": "On alloys and other crystals with few anions or none in our tests, it missed measured formation enthalpies by 0.05 eV per atom and volumes by 1.5% on average. Its competing phases and elements may have used any of our builds. Put on one zero, their energies agreed within 0.13 meV per atom in nine of ten, but about one magnetic run in fifty ended in another state."}, "notes": ["A learned potential took the relaxation's first steps, and DFT finished it. No distortion of lower symmetry was looked for, except any that an order of spins or orbitals brings, so the crystal may be unstable against one.", "The hull is built from a list of measured and predicted phases of these elements, in the same method. Most of those were relaxed by a learned potential and then loosely by DFT, which in a few left the potential's cell as it was.", "In our tests the cohesive energies of 22 transition metals missed by 0.4 eV per atom on average, and a compound carries its elements' errors in proportion.", "The states at the Fermi level are averaged over about 0.1 eV.", "A label such as Pd1 counts that element's sites, in the structure's order.", "The formation energy is relative to fcc Pd (ferromagnetic in r²SCAN, unlike the real metal; the moments lower that metal by about 10 meV per Pd atom), fcc Al and diamond Ge."], "values": {"formation_energy_eV_per_atom": -0.562, "energy_above_hull_meV_per_atom": 62, "cohesive_energy_eV_per_atom": 4.55, "band_gap_eV": 0.0, "states_at_fermi_level_per_eV_per_atom": 0.36, "unenhanced_sommerfeld_coefficient_mJ_per_K2_per_mol_of_atoms": 0.85, "density_g_per_cm3": 9.91, "volume_Å3_per_atom": 14.89, "magnetic_order": "none", "dimensions_of_bonding": 3, "is_polar": false, "nearest_neighbours_Å": {"Pd–Al": 2.55, "Pd–Ge": 2.58}, "neighbours": {"Pd1": "2 Al at 2.55 Å, 7 Pd (1 at 2.61, 2 at 2.71 and 4 at 2.74 Å) and 2 Ge at 3.03 Å", "Pd2": "2 Ge at 2.58 Å, 8 Pd (2 at 2.71, 2 at 2.77 and 4 at 2.85 Å) and 2 Al at 2.79 Å", "Pd3": "3 Al (1 at 2.56 and 2 at 2.62 Å), 1 Ge at 2.66 Å and 8 Pd at 2.74 to 3.13 Å", "Al": "10 Pd at 2.55 to 2.79 Å", "Ge": "12 Pd (4 at 2.58, 4 at 2.66 and 4 at 3.03 Å)"}, "shortest_distances_of_other_pairs_Å": {"Al–Ge": 3.44}, "lowest_mixture_of_other_formulas": [{"formula": "Pd5Al2", "space_group": "Pnma", "share_of_atoms": 0.636, "formation_energy_eV_per_atom": -0.731, "structure_is_by_analogy": true}, {"formula": "Pd3Ge", "space_group": "Pnma", "share_of_atoms": 0.364, "formation_energy_eV_per_atom": -0.439, "structure_is_by_analogy": true}], "energy_above_that_mixture_meV_per_atom": 62}, "structure": {"cell": {"a": 4.121, "b": 7.055, "c": 11.267}, "sites": [["Pd", "4g", 0, 0.3152, 0], ["Pd", "4i", 0, 0, 0.1381], ["Pd", "8l", 0, 0.222, 0.3411], ["Al", "4j", 0.5, 0, 0.3055], ["Ge", "2b", 0, 0.5, 0.5]], "relaxed_in": "r²SCAN", "before_relaxation": {"source": "a calculated one from the Alexandria database", "space_group": "Immm", "cell": {"a": 4.15, "b": 7.095, "c": 11.433}, "sites": [["Pd", "4g", 0, 0.3144, 0], ["Pd", "4i", 0, 0, 0.1395], ["Pd", "8l", 0, 0.2229, 0.3409], ["Al", "4j", 0.5, 0, 0.3065], ["Ge", "2b", 0, 0.5, 0.5]]}}, "notes_on_the_results": {"notes": ["Another structure of this formula, one from Alexandria in space group C2/m, lies 28 meV per atom below the crystal. That structure has a formation energy of −0.591 eV per atom and 14.8 Å³ per atom, and is listed with 11 atoms in its primitive cell. On its own mesh of k-points, that structure's gap is zero in r²SCAN.", "No lower state came from starting with parallel spins."]}, "run_times": {"relaxation_and_ground_state": ["The learned potential PET-MAD, first guess at the structure, which DFT may not use (11 atoms): 15 s on 4 vCPUs (AMD EPYC).", "r²SCAN single point, 3 runs (11 atoms): from 18 s (72 k-points, spin-polarised) to 41 s (540 k-points) on 4 vCPUs (Intel Xeon), summing to 79 s.", "r²SCAN single point, 2 runs (11 atoms, 288 k-points, spin-polarised, light settings): 9 to 10 s each on 16 vCPUs (Intel Xeon).", "r²SCAN relaxation, 2 runs (11 atoms): 11 s (240 k-points, 7 steps) and 21 s (540 k-points, 6 steps) on 16 vCPUs.", "r²SCAN single point with band energies (11 atoms, 300 k-points, bands at 233 k-points): 29 s on 16 vCPUs (Intel Xeon).", "Together these used 28 vCPU-minutes."]}}